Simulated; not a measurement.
{"material": "amorphous SiO₂/largely crystalline HfO₂ with an oxide layer of 75% Pb and 25% Ce", "family": "dipole layers between amorphous silica and largely crystalline hafnia", "design": {"dopant": "Pb", "codopant": "Ce", "share": 25}, "added_cations_1e14_per_cm2": {"Ce": 1.81, "Pb": 5.44}, "method": "Learned potentials made this structure. NEP89 quenched the two films, and PET-MAD relaxed them, and then, with every mass set to 25 u, melted the middle of the stack at 5000 K, held it at 3200 K for 4.5 ps, cooled it to 1400 K in 9 ps and then to 100 K, and relaxed it. r²SCAN at 500 eV (PAW, Γ point, dipole correction) then relaxed it for up to 12 steps, towards 0.12 eV/Å. Atoms tagged 0 stayed where the potentials put them, and those tagged 2 moved as one body. The undoped stacks' and crystalline oxides' values were calculated beforehand in the DFT code, with the same PAW files. A threshold shift is the vacuum step of a blank, which is the same stack with a layer of HfO₂, less this stack's.", "check_against_measurements": "This method missed its check: for six elements, differences between mean shifts were 0.32 V off, where 0.25 was allowed and predicting no change gives 0.44. That supports a large change's direction, and not its size. The other quantities are unchecked. No measured shift was compared for Ce. No measured shift was compared for Pb.", "limits": "There is no silicon channel, gate metal or fixed charge, and the layer was put at the interface by hand. The potentials have no explicit long-range electrostatics. PET-MAD's energies favour large dipoles more than r²SCAN's do, so it probably exaggerates differences between layers. The slab's free faces can set its gap. The melt's height is fixed by an assumed volume for each oxide, which the added thickness mostly repeats.", "note": "This is one small glass. Its step scatters from glass to glass by 0.6 to 1.2 V, depending on the layer, so only the mean of many is a prediction. A state's shares are as the DFT code divides it among the atoms, and another division would give other shares.", "zero_of_the_shifts": "The blank only adds HfO₂ to HfO₂, which should shift nothing, yet its vacuum step lies 0.26 ± 0.05 V from that of the stack with no layer, for an unknown cause. So the zero of these shifts is unsure by about that much, and those from the blank were mostly more negative than the measured ones.", "threshold_shift_of_all_cells_V": {"mean": -0.707, "standard_error": 0.065, "cells": 122, "mean_from_the_stack_with_no_layer": -0.448}, "r2SCAN": {"vacuum_step_hafnia_less_silica_eV": -0.924, "slab_gap_eV": 1.826, "highest_filled_state_shares": {"O": 0.78, "Si": 0.01, "Hf": 0.02, "Pb": 0.17, "Ce": 0.01}, "lowest_empty_state_shares": {"O": 0.06, "Si": 0.0, "Hf": 0.0, "Pb": 0.0, "Ce": 0.94}, "threshold_shift_V": -0.365, "largest_force_left_eV_per_angstrom": 0.13, "dopants": {"Ce": {"effective_coordination_number": 6.59, "oxygen_bond_angstrom": 2.317, "share_of_its_oxygens_on_Si": 0.25, "share_of_its_oxygens_on_Hf": 0.67}, "Pb": {"effective_coordination_number": 3.74, "oxygen_bond_angstrom": 2.38, "share_of_its_oxygens_on_Si": 0.45, "share_of_its_oxygens_on_Hf": 0.5}}, "Si_O_Si_bridges": 44, "oxygens_on_one_Si": 8, "O_O_bonds": 0}, "structure_from_the_learned_potentials": {"cell_angstrom": [10.5, 10.5, 30.0], "elements": "O O O Si O Si Si Si Si O O O Si O O Si O O Si O Si O O Si O Si O Si O Si O O O O O Si O O Si O Si O O O O O O Si O O O O O O O Si O Si Si Si Si O Si O O O O O Si O O O O Hf O Hf Hf O O O O O O O O O Hf Hf O O O Hf O Hf O O O O Hf O Hf O O O Hf O Hf Hf O O O O Hf Hf Hf O Hf Hf O Hf O O O Hf Hf Hf O O O Hf O Hf O O O O O O O O Hf O O O Pb O O O O O Pb Pb O O Ce Pb O O Pb O Ce Pb", "tags": "101001111001011111000011000010001111110101010010000100011110101101010100221221221222211121211122222122112111212212211112111122121221112121111222111111111111111111", "positions_angstrom": [[2.874, 5.403, 10.535], [8.64, 5.703, 7.762], [1.926, 9.72, 9.332], [5.654, 4.928, 6.952], [6.681, 10.021, 9.062], [5.398, 0.438, 8.972], [0.633, 7.42, 13.242], [2.854, 5.567, 12.178], [1.685, 4.857, 9.523], [6.353, 4.644, 8.399], [8.553, 8.902, 7.644], [1.221, 2.274, 12.69], [1.719, 0.686, 8.743], [8.328, 8.174, 12.177], [8.036, 4.012, 12.769], [9.41, 9.329, 11.777], [4.345, 9.762, 8.542], [9.306, 0.156, 12.638], [2.967, 1.622, 6.174], [2.766, 3.223, 5.863], [8.082, 9.222, 9.141], [2.188, 3.916, 8.232], [7.559, 7.769, 9.75], [1.658, 2.574, 11.174], [8.873, 7.211, 5.615], [7.969, 4.474, 8.609], [9.904, 9.843, 5.603], [2.728, 4.519, 6.817], [0.317, 8.575, 12.154], [0.227, 0.651, 6.144], [0.451, 7.987, 6.984], [4.494, 1.259, 5.681], [5.855, 3.518, 11.285], [9.217, 9.72, 10.184], [8.2, 4.343, 10.181], [3.2, 8.784, 9.135], [1.298, 1.499, 10.045], [3.033, 4.482, 13.387], [8.563, 2.838, 6.221], [2.15, 0.192, 14.41], [8.208, 5.837, 6.191], [5.074, 1.108, 10.406], [2.876, 1.287, 7.768], [4.706, 1.806, 12.996], [8.455, 3.114, 7.835], [5.592, 3.574, 6.087], [3.265, 2.821, 11.073], [9.53, 8.482, 6.43], [0.432, 0.506, 7.76], [6.58, 5.996, 6.144], [1.726, 0.815, 5.482], [1.357, 6.208, 12.424], [4.114, 5.325, 7.078], [0.811, 6.047, 8.771], [7.326, 1.817, 5.806], [7.134, 7.543, 11.293], [3.81, 9.147, 13.168], [2.833, 9.229, 14.479], [4.303, 8.154, 12.004], [1.43, 6.865, 7.519], [4.768, 2.314, 11.457], [1.761, 5.754, 6.368], [7.19, 4.433, 11.484], [0.872, 3.92, 10.59], [8.563, 4.352, 5.535], [4.013, 6.649, 12.56], [5.712, 1.647, 7.919], [3.544, 8.235, 10.598], [5.797, 2.002, 6.348], [4.789, 3.729, 15.546], [2.737, 7.598, 8.149], [9.898, 2.016, 5.84], [8.185, 3.128, 22.705], [9.659, 10.127, 24.089], [7.254, 4.579, 17.14], [9.661, 3.127, 24.089], [1.822, 8.377, 22.986], [1.496, 6.792, 18.895], [0.455, 4.875, 24.457], [2.935, 6.627, 22.702], [1.576, 9.982, 18.764], [5.656, 6.629, 22.508], [8.514, 1.379, 24.518], [3.262, 4.877, 24.516], [8.183, 6.63, 22.706], [6.768, 4.93, 20.803], [5.285, 3.158, 20.451], [8.114, 8.371, 19.318], [0.454, 8.378, 24.46], [4.005, 6.701, 18.8], [5.655, 10.128, 22.508], [0.232, 10.195, 20.34], [1.584, 8.424, 20.879], [0.124, 6.587, 20.408], [0.408, 3.127, 22.501], [5.703, 1.377, 24.465], [2.937, 3.128, 22.701], [8.514, 8.38, 24.518], [4.409, 3.126, 24.092], [1.497, 1.392, 20.765], [7.072, 1.379, 22.993], [3.261, 1.378, 24.515], [6.78, 6.004, 11.586], [9.503, 1.374, 20.552], [7.074, 4.878, 22.992], [6.783, 9.98, 18.902], [2.87, 8.402, 19.297], [5.963, 3.063, 17.112], [0.406, 10.126, 22.503], [1.58, 4.947, 20.773], [0.406, 6.628, 22.503], [8.515, 4.88, 24.517], [5.416, 10.154, 20.384], [7.07, 8.379, 22.995], [1.824, 4.876, 22.986], [9.313, 6.675, 18.646], [2.801, 5.007, 19.042], [8.025, 1.294, 19.044], [4.209, 4.89, 20.582], [4.406, 10.127, 24.093], [4.274, 1.404, 20.234], [9.27, 10.061, 18.798], [7.249, 1.545, 17.133], [5.414, 6.632, 20.392], [1.823, 1.378, 22.986], [9.659, 6.628, 24.089], [4.479, 1.34, 16.631], [5.703, 4.877, 24.462], [9.561, 8.345, 20.687], [4.406, 6.626, 24.092], [5.658, 3.127, 22.508], [7.959, 4.923, 19.006], [1.97, 2.209, 16.333], [6.717, 3.085, 19.097], [3.261, 8.377, 24.514], [1.472, 3.317, 18.775], [0.454, 1.378, 24.457], [6.791, 1.273, 20.827], [4.216, 3.462, 18.459], [9.521, 4.877, 20.5], [0.133, 3.078, 20.36], [2.934, 10.128, 22.702], [8.183, 10.128, 22.705], [5.702, 8.377, 24.467], [0.596, 7.123, 16.755], [9.993, 6.702, 14.124], [5.849, 8.418, 11.732], [9.27, 3.085, 18.704], [6.818, 8.384, 20.898], [4.29, 8.408, 20.727], [5.527, 9.846, 16.645], [10.487, 1.047, 14.144], [6.814, 6.739, 18.942], [2.051, 5.307, 16.81], [3.402, 2.263, 14.619], [0.341, 3.599, 16.819], [1.684, 8.042, 14.338], [3.551, 8.89, 15.869], [3.893, 5.754, 15.313], [4.185, 9.861, 18.606], [2.92, 1.367, 18.338], [9.98, 4.502, 13.488]]}, "structure_after_r2SCAN": {"cell_angstrom": [10.5, 10.5, 30.0], "elements": "O O O Si O Si Si Si Si O O O Si O O Si O O Si O Si O O Si O Si O Si O Si O O O O O Si O O Si O Si O O O O O O Si O O O O O O O Si O Si Si Si Si O Si O O O O O Si O O O O Hf O Hf Hf O O O O O O O O O Hf Hf O O O Hf O Hf O O O O Hf O Hf O O O Hf O Hf Hf O O O O Hf Hf Hf O Hf Hf O Hf O O O Hf Hf Hf O O O Hf O Hf O O O O O O O O Hf O O O Pb O O O O O Pb Pb O O Ce Pb O O Pb O Ce Pb", "tags": "101001111001011111000011000010001111110101010010000100011110101101010100221221221222211121211122222122112111212212211112111122121221112121111222111111111111111111", "positions_angstrom": [[2.999, 5.411, 10.375], [8.64, 5.703, 7.762], [2.057, 9.761, 9.374], [5.654, 4.928, 6.952], [6.681, 10.021, 9.062], [5.38, 0.397, 8.888], [0.842, 7.743, 12.995], [2.838, 5.834, 11.954], [1.737, 4.894, 9.471], [6.353, 4.644, 8.399], [8.553, 8.902, 7.644], [0.789, 2.491, 12.575], [1.719, 0.686, 8.743], [8.563, 7.996, 12.067], [7.928, 3.876, 12.728], [9.328, 9.436, 11.805], [4.383, 9.753, 8.279], [8.952, 0.138, 12.761], [2.967, 1.622, 6.174], [2.766, 3.223, 5.863], [8.082, 9.222, 9.141], [2.188, 3.916, 8.232], [7.586, 7.749, 9.716], [1.554, 2.612, 11.168], [8.873, 7.211, 5.615], [7.969, 4.474, 8.609], [9.904, 9.843, 5.603], [2.728, 4.519, 6.817], [0.369, 9.036, 12.15], [0.227, 0.651, 6.144], [0.451, 7.987, 6.984], [4.494, 1.259, 5.681], [5.788, 3.464, 11.076], [9.144, 9.806, 10.205], [8.222, 4.318, 10.179], [3.3, 8.812, 9.024], [1.272, 1.547, 10.014], [2.659, 4.753, 13.118], [8.563, 2.838, 6.221], [2.213, 0.557, 13.933], [8.208, 5.837, 6.191], [4.886, 1.027, 10.301], [2.876, 1.287, 7.768], [4.917, 1.819, 12.941], [8.455, 3.114, 7.835], [5.592, 3.574, 6.087], [3.177, 2.712, 11.344], [9.53, 8.482, 6.43], [0.432, 0.506, 7.76], [6.58, 5.996, 6.144], [1.726, 0.815, 5.482], [1.48, 6.746, 11.888], [4.114, 5.325, 7.078], [0.811, 6.047, 8.771], [7.326, 1.817, 5.806], [7.26, 7.456, 11.27], [3.998, 9.435, 12.874], [2.984, 9.666, 14.14], [4.5, 8.282, 11.884], [1.43, 6.865, 7.519], [4.767, 2.227, 11.394], [1.761, 5.754, 6.368], [7.123, 4.333, 11.439], [0.899, 4.004, 10.54], [8.563, 4.352, 5.535], [4.07, 6.802, 12.453], [5.712, 1.647, 7.919], [3.905, 8.29, 10.402], [5.797, 2.002, 6.348], [4.845, 4.391, 14.845], [2.737, 7.598, 8.149], [9.898, 2.016, 5.84], [8.276, 3.915, 21.964], [9.75, 10.914, 23.348], [7.256, 5.38, 16.416], [9.752, 3.914, 23.348], [1.913, 9.164, 22.245], [1.608, 7.533, 18.248], [0.546, 5.662, 23.716], [3.026, 7.414, 21.961], [1.658, 10.751, 18.024], [5.747, 7.416, 21.767], [8.605, 2.165, 23.777], [3.354, 5.664, 23.775], [8.274, 7.417, 21.964], [6.854, 5.711, 20.045], [5.396, 3.978, 19.715], [8.205, 9.147, 18.575], [0.545, 9.165, 23.719], [4.114, 7.449, 18.041], [5.746, 10.914, 21.767], [0.326, 10.944, 19.597], [1.69, 9.235, 20.126], [0.201, 7.353, 19.693], [0.499, 3.913, 21.76], [5.794, 2.164, 23.724], [3.028, 3.914, 21.96], [8.605, 9.166, 23.777], [4.5, 3.913, 23.351], [1.618, 2.152, 19.993], [7.163, 2.165, 22.252], [3.353, 2.165, 23.774], [6.798, 5.938, 11.533], [9.616, 2.159, 19.796], [7.165, 5.665, 22.25], [6.872, 10.755, 18.135], [2.987, 9.17, 18.525], [6.058, 3.8, 16.384], [0.497, 10.913, 21.761], [1.641, 5.695, 20.076], [0.497, 7.415, 21.762], [8.606, 5.667, 23.776], [5.523, 10.931, 19.666], [7.161, 9.166, 22.254], [1.915, 5.662, 22.245], [9.396, 7.427, 17.929], [2.869, 5.77, 18.365], [8.136, 2.075, 18.314], [4.296, 5.691, 19.894], [4.497, 10.914, 23.351], [4.395, 2.211, 19.6], [9.37, 10.831, 18.049], [7.356, 2.288, 16.386], [5.499, 7.415, 19.648], [1.914, 2.165, 22.244], [9.75, 7.415, 23.348], [4.55, 2.085, 16.054], [5.794, 5.664, 23.721], [9.649, 9.122, 19.943], [4.498, 7.413, 23.351], [5.749, 3.913, 21.766], [8.035, 5.703, 18.256], [1.941, 2.707, 15.794], [6.843, 3.834, 18.367], [3.352, 9.164, 23.773], [1.572, 4.084, 18.086], [0.545, 2.165, 23.716], [6.922, 2.024, 20.084], [4.328, 4.249, 17.772], [9.59, 5.641, 19.769], [0.214, 3.876, 19.628], [3.025, 10.914, 21.961], [8.274, 10.915, 21.964], [5.793, 9.164, 23.726], [0.586, 7.844, 16.102], [10.371, 6.939, 13.986], [6.085, 8.41, 11.829], [9.388, 3.882, 17.923], [6.915, 9.184, 20.151], [4.38, 9.16, 19.978], [5.743, 10.69, 15.943], [10.412, 1.072, 14.124], [6.9, 7.532, 18.197], [2.169, 5.999, 16.247], [3.409, 2.794, 14.176], [0.477, 4.341, 16.078], [1.992, 8.336, 14.01], [3.664, 9.469, 15.576], [4.134, 6.515, 15.115], [4.272, 10.703, 17.985], [2.974, 2.113, 17.813], [9.975, 4.701, 12.732]]}, "run_times": ["melt and quench of 2 cells with the learned potential PET-MAD, 64 runs (162 atoms): 2,190 to 7,304 s each on 4 vCPUs (AMD EPYC, Intel Xeon).", "r²SCAN relaxation, 128 runs (162 atoms): 320 to 14,587 s each on 16 vCPUs (AMD EPYC, Intel Xeon).", "HSE06 single point, 3 runs (162 atoms): 591 to 923 s each on 16 vCPUs (AMD EPYC)."]}